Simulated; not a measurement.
{"formula": "Lu5Ga3", "space_group": "P6_3/mcm", "property": "orbital make-up of the electronic states", "method": {"name": "r²SCAN, with Löwdin's projections of the states", "program": "our DFT code", "known_error": "In our tests on 61 crystals, our DFT code and VASP agreed within 0.05 eV on a centre and 1 point on a share nine times in ten, but another choice of orbitals often changes a share by 10 to 60% of itself, and typically moves a centre by 0.1 eV, or by 0.3 for an early metal's d and 0.7 for a metal's p."}, "notes": ["Our DFT code projects the states on free atoms' orbitals, made orthogonal by Löwdin's method, and our own script averages over energy, so counts and shares are approximate.", "A shell's centre is the mean energy of the middle 80% of its filled states, over all its element's atoms, and its marks are the means around their 10% and 90% points. Its count includes its share of the bonds, so a formally empty shell has one too.", "Energies are from the Fermi level, and states are counted down to −12 eV, or −17 for Lu 5d, Ga 4s and Ga 4p. A shell may have gaps between its marks, so its centre is a mean and needn't be a level. Weight in a distant band can pull a mark far out, and the centre too.", "Densities of states are of both spins, and are converged to about 5%, except beside narrow peaks and in dips. Those at the Fermi level are averaged over about 0.1 eV, so beside a steep edge they take in its tail.", "The rest of the states lies in shells that aren't named, such as most elements' outer s, or in no orbital, as between the atoms. Most metals' empty p shells aren't projected on, so their neighbours' counts and shares take in part of that weight.", "The d shell of Lu is wide enough to take in part of the neighbours' states, so its weight in the filled states and at the Fermi level can be too high.", "r²SCAN puts Lu's filled 4f levels too high, so their centre is too shallow.", "These states are calculated without spin–orbit coupling, which would split Lu 4f.", "The remaining notes are on the crystal's structure and ground state.", "A real form can lie above another if it is made at high pressure or temperature. DFT can also misrank two forms, as r²SCAN puts rutile above anatase, and hcp Co above bcc."], "structure": {"cell": {"a": 8.385, "c": 6.261}, "sites": [["Lu", "4d", "1/3", "2/3", 0], ["Lu", "6g", 0.2441, 0, 0.25], ["Ga", "6g", 0.6009, 0, 0.25]], "relaxed_in": "r²SCAN", "starting_structure": "a calculated one from the Materials Project"}, "values": {"filled_shells": {"Lu 5d": {"electrons_per_atom": 2.0, "centre_eV": -1.63, "lower_mark_eV": -5.7, "upper_mark_eV": -0.1}, "Lu 4f": {"electrons_per_atom": 14.0, "centre_eV": -4.81, "lower_mark_eV": -4.9, "upper_mark_eV": -4.7}, "Ga 4s": {"electrons_per_atom": 1.1, "centre_eV": -6.06, "lower_mark_eV": -7.4, "upper_mark_eV": -3.1}, "Ga 4p": {"electrons_per_atom": 2.5, "centre_eV": -1.51, "lower_mark_eV": -4.0, "upper_mark_eV": -0.2}}, "states_at_the_fermi_level_per_eV_per_atom": 1.1, "mean_states_per_eV_per_atom_in_ranges_from_the_fermi_level": {"−1.5 to 0 eV": 0.92, "−0.3 to 0 eV": 1.35, "0 to 0.3 eV": 0.63, "0 to 1.5 eV": 0.55}, "shares_at_the_fermi_level_percent": {"Lu 5d": 66, "Ga 4p": 29, "Ga 4s": 1, "the rest": 4}, "states_at_the_fermi_level_per_eV_per_atom_of_its_element": {"Lu 5d": 1.16, "Lu 4f": 0.005, "Ga 4s": 0.021, "Ga 4p": 0.84}}, "ground_state": {"method": "r²SCAN", "program": "our DFT code", "energy_above_hull_meV_per_atom": 22, "magnetic_order": "none"}, "notes_on_the_results": {"notes": ["Within 1.5 eV of the Fermi level the density of states, per eV and atom and averaged over about 0.1 eV, is highest (1.36) at −0.60 eV. It stays above half of that from −0.93 to +0.13 eV. Within 1.5 eV of the Fermi level it is lowest (0.36) at +0.45 eV.", "The remaining notes are on the crystal's structure and ground state.", "Another structure of this formula, one built by analogy with a form of Ho₅Ga₃, in space group P4/ncc, lies 15 meV per atom below the crystal."]}, "run_times": {"this_property": ["Our DFT code, r²SCAN single point with density of states (16 atoms, 150 k-points, 891-point k-mesh for the density of states): 54 s on 16 vCPUs (AMD EPYC)."]}}